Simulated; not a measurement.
{"formula": "BiVO4", "space_group": "I4_1/a", "property": "point defect", "of": {"defect": "Bi on V's site"}, "method": {"name": "HSE06 supercell at one k-point, with the atoms held where r²SCAN left them after a search in PBEsol, and corrected for its size", "program": "VASP 6.6.1, with our DFT code for the band gap and the permittivities, and pydefect 0.10.1 for the correction", "known_error": "This sort of defect wasn't checked systematically, but donors' levels deeper than 0.1 eV were 0.3 eV from measured ones on average, and anion vacancies' 0.5 eV."}, "notes": ["Charges from +2 to −2 were calculated, in a supercell of 60 atoms whose images lie 10.0 Å apart. There, at one mean-value k-point, away from Γ, VASP relaxed 15 defect structures with PBEsol, and then, with r²SCAN, the best at each charge that the defect held. A relaxation stops, often at its first step in the second functional, once it is predicted to gain under 4 meV more in the first or 8 meV in the second, and that gain is counted. One that runs out of steps may have up to 50 meV left. The size correction (after Kumagai and Oba) uses a static permittivity of 67 to 90 by axis.", "An electron that might trap itself beside it wasn't sought. This Bi has no valence electron left to give once the defect's charge is 0, so at +2 the further holes are on the host's atoms, some of which may have formed a new bond. Only the nearest neighbours are listed, so longer bonds may be left out.", "In such a compound of Bi and V, HSE06's gap may be too wide as well as too narrow, and the levels' depths err with it.", "The remaining notes are on the crystal's structure and ground state.", "With spin–orbit coupling a gap in r²SCAN is usually too narrow, so it needn't be nearer the real one than the gap without."], "structure": {"origin_choice": 2, "cell": {"a": 5.121, "c": 11.621}, "sites": [["Bi", "4a", 0, 0.25, 0.125], ["V", "4b", 0, 0.25, 0.625], ["O", "16f", 0.1391, 0.0011, 0.7037]], "relaxed_in": "r²SCAN", "starting_structure": "a measured one from the Crystallography Open Database"}, "values": {"host_band_gap_eV": 3.29, "stable_charges": null, "transition_levels": [{"charges": "+2/0", "above_valence_band_eV": null, "below_conduction_band_eV": null}, {"charges": "0/-2", "above_valence_band_eV": null, "below_conduction_band_eV": null}]}, "ground_state": {"method": "r²SCAN", "program": "our DFT code", "energy_above_hull_meV_per_atom": 0, "magnetic_order": "none"}, "notes_on_the_results": {"notes": ["VASP then ran HSE06 on four of the defect's structures and on the perfect cell, with the atoms held. Those are the states that were stable in r²SCAN or might become so, and the hybrid hasn't tested any other charge. The valence-band top is the perfect cell's highest level, moved by r²SCAN's step from its k-point to the true top, and the gap of 3.3 eV is HSE06's by our DFT code. These values leave out spin–orbit coupling, which narrows the ground state's gap by 0.14 eV.", "As the Fermi level rises through the gap, the defect's charge seems to go from +2 to 0, then −2. (+2/0) isn't settled: at a charge of +1, its electron might trap itself in so polar a crystal, and no distortion that would trap it was calculated. Whatever that state's energy, the charges +2 and 0 cross 0.09 eV above the valence-band top and 3.20 eV below the conduction-band bottom. The charge of 0 may not be stable at all, since the state at a charge of +1 may lie lower. (0/−2) isn't settled, and came out 1.63 eV above the valence-band top and 1.66 eV below the conduction-band bottom. It takes more than one electron at once (negative U), and there the charge −1 lies 0.10 eV higher.", "Counting from the valence-band top, the study from r²SCAN's energies, in the same gap, has (0/−2) at 1.61 eV.", "At a charge of 0, it has 4 O at 2.02 Å, where V had 4 O at 1.72 Å. At a charge of −2, it has 4 O at 2.17 to 2.24 Å, where V had 4 O at 1.72 Å. At a charge of +2, it has 6 O at 1.97 to 2.26 Å, where V had 4 O at 1.72 Å, and lies 0.6 Å off the site, and one O atom has moved 1.1 Å off its site.", "The remaining notes are on the crystal's structure and ground state.", "The crystal's relaxation began in space group C2/c with 12 atoms in the primitive cell, and ended within 0.03 Å of the higher symmetry of space group I4_1/a.", "Without spin–orbit coupling, a wide gap in r²SCAN of an oxide of Bi is typically within about 10% of the measured edge of absorption."]}, "run_times": {"this_property": ["Our DFT code, r²SCAN single point (12 atoms, 75 k-points): 6 s on 4 vCPUs (AMD EPYC).", "Our DFT code, HSE06 single point with band energies (12 atoms, 75 k-points, bands at 5 k-points): 73 s on 16 vCPUs (AMD EPYC).", "Our DFT code, r²SCAN single point with band energies (12 atoms, 128 k-points, bands at 4 k-points): 7 s on 4 vCPUs (AMD EPYC).", "Our DFT code, r²SCAN DFPT Γ-point phonons, permittivity and Born charges with their ground state (12 atoms, 128 k-points, further k-points of its own for the field's response): 29 s on 16 vCPUs (AMD EPYC).", "Our DFT code, r²SCAN DFPT Γ-point phonons with their ground state (12 atoms, 432 k-points): 52 s on 16 vCPUs (Intel Xeon).", "pydefect, finite-size charge corrections, 21 runs: 2 to 3 s each on 4 vCPUs, summing to 45 s.", "Its runs, timed or not, include those on the perfect crystal, and the semilocal search for the defect's structures."]}}